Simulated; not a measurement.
{"formula": "SrLa2Co", "space_group": "R3m", "property": "magnetic ground state among collinear orders", "method": {"name": "r²SCAN", "program": "dft", "known_error": "On metals of V to Ni other than oxides and halides in our tests, it told rightly whether a magnet has a net moment or is an antiferromagnet in 82 of 96, made strong magnets' net moments 14% too large on average, and gave moments to 13 of 22 that have no magnetic order. Its competing phases and elements may have used any of our builds. Put on one zero, their energies agreed within 0.13 meV per atom in nine of ten, but about one magnetic run in fifty ended in another state."}, "notes": ["The moments are spins alone, and a site's is that within a sphere whose radius is about 0.4 of its atom's shortest bond.", "The polarisation is averaged over about 0.1 eV.", "r²SCAN puts the magnetic metals Cr, Fe and Co too low in energy beside many of their compounds, so one that has been made can seem unstable, most of all where that element is among its competing phases.", "r²SCAN can give a metal moments that are too large, or that the real one lacks, and can choose the wrong order."], "caution": "Some of these results are doubtful; see the notes after them.", "structure": {"cell": {"a": 4.119, "c": 30.017}, "sites": [["Sr", "3a", 0, 0, 0], ["La", "3a", 0, 0, 0.2166], ["La", "3a", 0, 0, 0.4543], ["Co", "3a", 0, 0, 0.8362]], "relaxed_in": "r²SCAN", "starting_structure": "a calculated one from the Alexandria database"}, "values": {"magnetic_order": "ferromagnetic", "kind_of_order_is_decided_in_this_method": false, "net_moment_μB_per_formula_unit": 0.34, "magnetisation_T": 0.027, "site_moments_μB": {"Sr": 0.04, "Co": 0.09}, "spin_polarisation_at_fermi_level_percent": 18, "list_of_orders": [{"order": "parallel spins", "energy_meV_per_magnetic_atom": 0}, {"order": "no moments", "energy_meV_per_magnetic_atom": 52}]}, "ground_state": {"method": "r²SCAN", "program": "dft", "energy_above_hull_meV_per_atom": 79}, "notes_on_the_results": {"notes": ["By their coarse meshes of k-points, the list's energies can be several meV off.", "The magnetic order is undecided, since a rougher run with opposed spins, which are slight within the atomic spheres, ended near or below parallel spins and wasn't followed up. The values are for the lowest of the other states.", "No state is clearly lower than this one, of those found from seven collinear starts. The list's distances and energies, per Co, are from rougher runs with fewer k-points, on the structure relaxed from parallel spins. With the two compared states relaxed and with the full k-points, the best other state lies 50 meV per Co higher. Most of the moment lies outside the spheres of the atoms that count as magnetic, so these energies aren't couplings between those atoms' spins. One rougher run, whose opposed spins are slight within the atomic spheres, ended 2.5 meV per Co above parallel spins, and isn't counted among the other states. So parallel spins may lead by less or not at all."]}}